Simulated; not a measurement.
{"formula": "Sr2SiO4", "space_group": "P2_1/c", "property": "point defect", "of": {"defect": "N on O's site", "site": ["O", "4e", 0.2908, 0.0042, 0.5699]}, "method": {"name": "HSE06 supercell at one k-point, with the atoms relaxed from where r²SCAN left them after a search in PBEsol, and corrected for its size, with r²SCAN's changes of energy in a larger supercell of 252 atoms", "program": "VASP 6.6.1, with our DFT code for the band gap and the permittivities, and pydefect 0.10.1 for the correction", "known_error": "Only two deep acceptors' levels were checked, which were 0.06 and 0.13 eV deeper than measured; those tests had no larger supercell and no relaxation in the hybrid."}, "notes": ["Only the nearest neighbours are listed, so longer bonds may be left out. An element's sites are numbered in the order in which the structure lists them.", "The remaining notes are on the crystal's structure and ground state.", "The gap in r²SCAN is typically 20 to 30% too narrow, by our tests."], "caution": "Some of these results are doubtful; see the notes after them.", "structure": {"cell": {"a": 5.672, "b": 7.089, "c": 11.007, "beta": 117.84}, "sites": [["Sr", "4e", 0.0296, 0.0004, 0.3026], ["Sr", "4e", 0.3135, 0.1579, 0.0767], ["Si", "4e", 0.3394, 0.7212, 0.0812], ["O", "4e", 0.155, 0.6773, 0.6411], ["O", "4e", 0.2428, 0.6817, 0.4291], ["O", "4e", 0.2908, 0.0042, 0.5699], ["O", "4e", 0.3459, 0.2307, 0.8222]], "relaxed_in": "r²SCAN", "starting_structure": "a calculated one from the Materials Project"}, "values": {"host_band_gap_eV": 6.34, "stable_charges": [3, 2, 1, 0, -1], "transition_levels": [{"charges": "+3/+2", "above_valence_band_eV": 0.47, "below_conduction_band_eV": 5.87}, {"charges": "+2/+1", "above_valence_band_eV": 1.1, "below_conduction_band_eV": 5.24}, {"charges": "+1/0", "above_valence_band_eV": 2.17, "below_conduction_band_eV": 4.17}, {"charges": "0/-1", "above_valence_band_eV": 2.97, "below_conduction_band_eV": 3.37}], "capture_of_a_carrier": {"charge_before": 0, "captures": "electron", "zero_phonon_line_eV": 3.37, "relaxation_energy_eV": 1.39, "mean_phonon_energy_meV": 64, "huang_rhys_factor": 21.9, "classical_barrier_to_nonradiative_capture_eV": 0.7, "emission_peak_if_radiative_eV": 1.97, "emission_width_at_300_K_eV": 0.76}}, "ground_state": {"method": "r²SCAN", "program": "our DFT code", "energy_above_hull_meV_per_atom": 0, "magnetic_order": "none"}, "notes_on_the_results": {"notes": ["Charges from +3 to −1 were calculated, in a supercell of 112 atoms whose images lie 12.1 Å apart. There, at one mean-value k-point, away from Γ, VASP relaxed 83 defect structures with PBEsol, and then, with r²SCAN, the best at each charge that the defect held. A relaxation stops, often at its first step in the second functional, once it is predicted to gain under 4 meV more in the first or 8 meV in the second, and that gain is counted. One that runs out of steps may have up to 50 meV left. The size correction (after Kumagai and Oba) uses a static permittivity of 9.8 to 14.8 by axis. Each of three sites of O had its own search through the charges. The numbers here are for the site O3, on which the defect costs least in r²SCAN, to within 0.05 eV, at a charge of 0. Of the four sites that O has, only three were calculated.", "VASP then relaxed the perfect cell and five of the defect's structures in HSE06, on the same lattice. The perfect cell's atoms moved by up to 0.02 Å, which gained 0.04 eV, and the defect's structures were given the same moves beforehand. The valence-band top is the perfect cell's highest level, moved by r²SCAN's step from its k-point to the true top, and the gap of 6.3 eV is HSE06's by our DFT code.", "With r²SCAN, VASP also relaxed the states that are stable or nearly so in a larger supercell, of 252 atoms whose images lie 15.3 Å apart, and corrected them likewise. That changed their energies by −0.22 eV at +3, −0.07 eV at +2, −0.02 eV at +1, −0.01 eV at 0 and 0.00 eV at −1. HSE06 wasn't run in that cell, and its energies at those charges are given the same changes. A still larger cell might move a level by up to as much again, either way.", "As the Fermi level rises through the gap, the defect's charge goes from +3 to +2, then +1, then 0, then −1. (+3/+2) lies 0.47 eV above the valence-band top and 5.87 eV below the conduction-band bottom. (+2/+1) lies 1.10 eV above the valence-band top and 5.24 eV below the conduction-band bottom. (+1/0) lies 2.17 eV above the valence-band top and 4.17 eV below the conduction-band bottom. (0/−1) lies 2.97 eV above the valence-band top and 3.37 eV below the conduction-band bottom.", "Counting from the valence-band top, the study from r²SCAN's energies, in the same gap, has (+3/+2) at 0.46 eV; (+2/+1) at 1.10 eV; (+1/0) at 1.93 eV; (0/−1) at 2.98 eV.", "At a charge of −1, it has 1 Si at 1.65 Å and 1 Sr at 2.35 Å, where O had 1 Si at 1.61 Å and 1 Sr at 2.39 Å. At a charge of 0, with one unpaired electron and 80% of the atoms' spin on one N, it has 1 Si at 1.70 Å and 1 Sr at 2.45 Å, where O had 1 Si at 1.61 Å and 1 Sr at 2.39 Å. At a charge of +1, it has 1 O at 1.56 Å, 1 Si at 1.77 Å and 1 Sr at 2.54 Å, where O had 1 Si at 1.61 Å and 1 Sr at 2.39 Å, and lies 0.7 Å off the site. At a charge of +2, with one unpaired electron and 66% of the atoms' spin on one N, it has 1 O at 1.40 Å, where O had 1 Si at 1.61 Å and 1 Sr at 2.39 Å (of which 1 Sr is now 2.65 Å away and 1 Si is now 1.85 Å away), and lies 0.7 Å off the site, and one O atom has moved 0.8 Å towards the defect's site. At a charge of +3, it has 1 O at 1.27 Å and 1 Sr at 2.59 Å, where O had 1 Si at 1.61 Å and 1 Sr at 2.39 Å (of which 1 Si is now 1.85 Å away), and lies 0.3 Å off the site, and one O atom has moved 1.7 Å towards the defect's site.", "The defect's own relaxation in HSE06 gained 0.07 eV at +3, 0.04 eV at +2, 0.03 eV at +1, 0.02 eV at 0 and 0.01 eV at −1.", "At a charge of 0 the defect can capture an electron from the conduction-band bottom, which frees 3.37 eV. The atoms then move, by 3.8 amu^½ Å in mass-weighted distance, and give 1.39 eV to phonons, so the emission peaks at 1.97 eV. Of that relaxation, 0.43 eV is the correction for the cell's size, mostly for the ions' polarisation beyond it. The motion and its forces are only those within the cell. By the forces that set off that motion, the phonons' mean energy is 64 meV, and so the Huang–Rhys factor is 22. That makes the band 0.70 eV wide at half its height in the cold, and 0.76 eV at 300 K. The two states' parabolas cross 0.70 eV up, which is the classical barrier to capture without light. Any error in HSE06's gap passes into these energies. Stiff modes rule the phonons' mean energy, so the Huang–Rhys factor is a lower bound. In our one test, HSE06 put the emission of C in GaN 0.6 eV too low.", "The levels on the other sites are only for information, and are from r²SCAN's energies in the first supercell, counted from HSE06's valence-band top. On O4 it costs 0.24 eV less in mid-gap, and has (+3/+2) at 0.99 eV; (+2/0) at 1.36 eV; (0/−1) at 2.63 eV. On O1 it costs 0.21 eV less in mid-gap, and has (+1/0) at 1.28 eV; (0/−1) at 2.63 eV.", "In the study in r²SCAN, the last hole at a charge of +3 and +2 is bound hardly more deeply, if at all, than one that traps itself in the perfect crystal, which gains 1.06 eV with its self-interaction avoided. So it may belong or pass to the host, and those charges may not be stable. HSE06 often makes so wide a gap too narrow, by a few tenths of an eV or, in the widest, by over 2 eV, so levels may lie further from one edge or both than is given, and one just inside the true gap may be missed."]}, "run_times": {"this_property": ["Our DFT code, r²SCAN single point (28 atoms, 24 k-points): 17 s on 4 vCPUs (AMD EPYC).", "Our DFT code, HSE06 single point with band energies (28 atoms, 18 k-points, bands at 6 k-points): 2.5 min on 16 vCPUs (AMD EPYC).", "Our DFT code, r²SCAN single point with band energies (28 atoms, 48 k-points, bands at 4 k-points): 12 s on 16 vCPUs (AMD EPYC).", "Our DFT code, r²SCAN DFPT Γ-point phonons, permittivity and Born charges with their ground state (28 atoms, 24 k-points, further k-points of its own for the field's response): 69 s on 16 vCPUs (AMD EPYC).", "pydefect, finite-size charge corrections, 95 runs: 2 to 4 s each on 4 vCPUs, summing to 3.6 min.", "Its runs, timed or not, include those on the perfect crystal, and the semilocal search for the defect's structures."]}}